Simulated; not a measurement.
{"formula": "Mg2ZnO3", "space_group": "P-3m1", "property": "point defect", "of": {"defect": "Zn vacancy"}, "method": {"name": "r²SCAN supercell at one k-point, searched from several starting structures in PBEsol, corrected for its size, and set against HSE06's band edges", "program": "VASP 6.6.1, with our DFT code for the band edges and the permittivity, and pydefect 0.10.1 for the correction", "known_error": "This sort of defect wasn't checked systematically, but donors' levels deeper than 0.1 eV were 0.4 eV from measured ones on average, and anion vacancies' 0.6 eV, and localised holes were up to 0.8 eV too deep; formation energies were 0.5 eV off for Schottky and Frenkel pairs, nearly all in halides, and a like calculation of neutral oxygen vacancies was 0.8 eV off."}, "notes": ["Charges from +2 to −2 were calculated, in a supercell of 96 atoms whose images lie 10.4 Å apart. There, at one mean-value k-point, away from Γ, VASP relaxed 23 defect structures with PBEsol, and then, with r²SCAN, the best at each charge that the defect held. A relaxation stops, often at its first step in the second functional, once it is predicted to gain under 4 meV more in the first or 8 meV in the second, and that gain is counted. One that runs out of steps may have up to 50 meV left. The size correction (after Kumagai and Oba) uses a static permittivity of 12.3 to 14.2 by axis.", "At a charge of 0 or above, the vacancy's holes can bond the anions around it in many ways. So further starting structures brought those anions together, or moved one towards the empty site. The most promising new structures, if any, were also relaxed in r²SCAN, and count where it finds them clearly lower. A still lower one isn't ruled out.", "The remaining notes are on the crystal's structure and ground state.", "The gap in r²SCAN is typically 20 to 30% too narrow, by our tests."], "caution": "Some of these results are doubtful; see the notes after them.", "structure": {"cell": {"a": 2.991, "c": 7.307}, "sites": [["Mg", "2d", "1/3", "2/3", 0.3341], ["Zn", "1a", 0, 0, 0], ["O", "1b", 0, 0, 0.5], ["O", "2d", "1/3", "2/3", 0.8283]], "relaxed_in": "r²SCAN", "starting_structure": "a calculated one from the Materials Project"}, "values": {"host_band_gap_eV": 4.97, "stable_charges": null, "transition_levels": [{"charges": "0/-1", "above_valence_band_eV": null, "below_conduction_band_eV": null}, {"charges": "-1/-2", "above_valence_band_eV": 1.13, "below_conduction_band_eV": 3.84, "kind": "hole localised at the defect"}], "formation_energy_with_fermi_level_at_valence_band_top_eV": {"+2": 3.63, "0": null, "-1": 4.58, "-2": 5.71}, "formation_energy_with_fermi_level_in_mid_gap_eV": 0.74, "growth_for_these_energies": {"favours_the_defect": "most", "chemical_potentials_from_elements_at_0_K_eV": {"Zn": -2.17}, "in_equilibrium_with": ["the phases into which the crystal would decompose, in its place", "O₂ gas at 1000 K and 1 bar", "solid ZnO from the Materials Project"]}, "opposite_growth": {"chemical_potentials_from_elements_at_0_K_eV": {"Zn": 0.0}, "in_equilibrium_with": ["the phases into which the crystal would decompose, in its place", "elemental Zn"], "adds_to_formation_energy_eV": 2.17}, "unpaired_electrons": {"-1": 1, "-2": 0}, "capture_of_a_carrier": {"charge_before": -1, "captures": "electron", "zero_phonon_line_eV": 3.84, "relaxation_energy_eV": 1.06, "mean_phonon_energy_meV": 61, "huang_rhys_factor": 17.2, "classical_barrier_to_nonradiative_capture_eV": 1.83, "emission_peak_if_radiative_eV": 2.78, "emission_width_at_300_K_eV": 0.66}}, "ground_state": {"method": "r²SCAN", "program": "our DFT code", "energy_above_hull_meV_per_atom": 34, "magnetic_order": "none"}, "notes_on_the_results": {"notes": ["Aligned by the mean electrostatic potential, HSE06's valence-band top lies 0.92 eV below r²SCAN's, and its conduction-band bottom 0.17 eV above r²SCAN's, whose gap is 3.88 eV with the supercell's settings. Unless it is said below, a deep level stays put while those edges move, so its depth changes by that edge's shift.", "The level (0/−1) isn't given: a further hole may well be held like the one before it, but this method can't show how deeply. At the level (−1/−2) the hole is localised on a single O (one with 3 Mg and 2 Zn neighbours). Its energy is taken from the orbital that it empties, in the distorted cell with that orbital filled, since r²SCAN would spread it out, and moves with the valence-band top from r²SCAN to HSE06.", "At a charge of −2, its 6 nearest O (at first 2.13 Å away) move about 0.1 Å outwards. At a charge of +2, one O atom nearby moves 1.8 Å, into the empty site, and then has 2 O at 1.49 Å. At a charge of −1 the defect has the localised hole. 64% of its orbital is on one O. The O's 3 bonds to Mg, of 1.99 to 2.05 Å, lengthen by between 0.05 and 0.09 Å, and its 2 bonds to Zn, of 2.06 Å, lengthen by 0.14 Å.", "At a charge of 0 it or the atoms near it can rearrange, but the best such structure that was found misses being stable by 0.71 eV where it comes nearest: its 6 nearest O (at first 2.13 Å away) move by up to 0.2 Å outwards and 0.5 Å inwards, and two O have formed a bond of 1.58 Å.", "These energies put the crystal 34 meV per atom above its competing phases of other formulas, so it is taken as level with them, which narrows the chemical potentials' range or fixes them.", "At a charge of −1 the defect can capture an electron from the conduction-band bottom, which frees 3.84 eV. The atoms then move, by 1.7 amu^½ Å in mass-weighted distance, and give 1.06 eV to phonons, so the emission peaks at 2.78 eV. Of that relaxation, 0.43 eV is the correction for the cell's size, mostly for the ions' polarisation beyond it. The motion and its forces are only those within the cell. By the forces that set off that motion, the phonons' mean energy is 61 meV, and so the Huang–Rhys factor is 17. That makes the band 0.60 eV wide at half its height in the cold, and 0.66 eV at 300 K. The two states' parabolas cross 1.8 eV up, which is the classical barrier to capture without light. Any error in HSE06's gap passes into these energies. Stiff modes rule the phonons' mean energy, so the Huang–Rhys factor is a lower bound. In our tests in GaN, this method's emission peaks were 0.15 to 0.9 eV too low.", "These further numbers aren't settled. By r²SCAN's own states, at +2, +1, 0 and −2, without the trapped one, (+2/−2) lies 0.52 eV above the valence-band top.", "With the Fermi level at the valence-band top, Mg on Zn's site and a distant vacancy of Mg together cost 1.1 eV less, so there this vacancy may turn into such a pair. By this method a hole also traps itself in the perfect crystal, by 0.51 eV, so no more than the rest of its depth binds it to the defect. Whether a charge more positive than 0 is stable isn't known, since that turns on an energy that this method can't give.", "These numbers aren't settled, and are only for information. The charges that came out stable are +2, −1 and −2. With the Fermi level at the valence-band top, the formation energy came out at 5.03 eV at a charge of +1 and 4.42 eV or less at 0. A bound isn't a run's energy, but that of the next charge with a weakly bound carrier added. Counted from the valence-band top, the runs put the level (+2/−1) at 0.32 eV.", "O₂ is taken as no richer than at 1000 K and 1 bar, and all else is at 0 K. With the Fermi level less than 2.11 eV below the conduction-band bottom its energy is below zero, so it would form until it had pushed the Fermi level back.", "Only the nearest neighbours are listed, so longer bonds may be left out. HSE06 often makes so wide a gap too narrow, by a few tenths of an eV or, in the widest, by over 2 eV, so levels may lie further from one edge or both than is given, and one just inside the true gap may be missed. The edges' error also passes into the formation energies of charged states, and of those with a shallow or localised carrier.", "The remaining notes are on the crystal's structure and ground state.", "Learned potentials relaxed some other structures of this formula and put them higher, and DFT didn't calculate them, so one may still be lower."]}, "run_times": {"this_property": ["Our DFT code, r²SCAN single point (6 atoms, 243 k-points): 3 s on 4 vCPUs (AMD EPYC 9R45).", "Our DFT code, HSE06 single point with band energies (6 atoms, 147 k-points, bands at 3 k-points): 15 s on 16 vCPUs (AMD EPYC).", "Our DFT code, r²SCAN single point with band energies (6 atoms, 400 k-points, bands at 4 k-points): 3 s on 4 vCPUs (AMD EPYC 9R45).", "Our DFT code, r²SCAN DFPT Γ-point phonons, permittivity and Born charges with their ground state (6 atoms, 243 k-points, further k-points of its own for the field's response): 12 s on 4 vCPUs (AMD EPYC 9R45).", "pydefect, finite-size charge corrections, 23 runs: 1 to 3 s each on 4 vCPUs, summing to 53 s.", "Its runs, timed or not, include those on the perfect crystal, and any on an element, but not those behind its hull of competing phases."]}}